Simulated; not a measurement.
{"formula": "Cu5Zn", "space_group": "C2/m", "property": "Bader charges", "method": {"name": "r²SCAN, with Bader's analysis of the density", "program": "our DFT code", "known_error": "In our tests on over 100 crystals, our DFT code's and VASP's mean charges of an element differed by 0.01 e in the median, and by about 0.3 e at most, in perchlorates, where our DFT code's match a calculation with all the electrons."}, "notes": ["A Bader charge is not an oxidation state: in a salt it's usually smaller, and in an alloy it also counts how the atoms share the space.", "Our own script averages the atoms' charges, and gives any maximum of the density on a bond between two like atoms of a non-metal or metalloid to those atoms.", "Electrons between the atoms, as in an electride, count as an atom's unless the density has a maximum there."], "values": {"mean_charges_e": {"Cu": -0.04, "Zn": 0.2}, "mean_basin_volumes_Å3": {"Cu": 11.8, "Zn": 11.8}}, "structure": {"cell": {"a": 10.996, "b": 2.577, "c": 5.122, "beta": 103.41}, "sites": [["Cu", "2a", 0, 0, 0], ["Cu", "4i", 0.3325, 0, 0.1641], ["Cu", "4i", 0.3318, 0, 0.6681], ["Zn", "2c", 0, 0, 0.5]], "relaxed_in": "r²SCAN", "starting_structure": "a calculated one from the Alexandria database"}, "ground_state": {"method": "r²SCAN", "program": "our DFT code", "energy_above_hull_meV_per_atom": 12, "magnetic_order": "none"}, "notes_on_the_results": {"notes": ["The remaining notes are on the crystal's structure and ground state.", "The crystal's relaxation began in space group P-1 with 6 atoms in the primitive cell, and ended within 0.03 Å of the higher symmetry of space group C2/m.", "Another structure of this formula, one from Alexandria in space group C2/m too but with its atoms arranged differently, lies 11 meV per atom below the crystal."]}, "run_times": {"this_property": ["Our DFT code, r²SCAN single point with Bader charges (6 atoms, 1,280 k-points): 26 s on 16 vCPUs (Intel Xeon)."]}}